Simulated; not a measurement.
{"material": "amorphous Si oxynitride with 50% N", "nominal_atomic_percent": {"N": 30.77, "O": 30.77, "Si": 38.46}, "how_its_cells_were_made": "The learned potential PET-MAD-S 1.6 cooled 6 melts of about 104 atoms (starting temperature 3800 to 4400 K) at 83 to 98 K/ps, with its pressure corrected to DFT's, to 45% of their starting temperature, and then to 300 K in a few ps. VASP, in r²SCAN+rVV10 without spin, then relaxed each glass's atoms and volume at 0 K. Springs kept the hot anions from pairing. So fast a quench leaves more disorder than a real glass has, and the composition may really crystallise or unmix.", "cell": "Number 4 of 6. One cell's values scatter about the glass's.", "atoms_in_the_cell": {"N": 32, "O": 32, "Si": 40}, "structure": {"method": "A learned potential's quench, last relaxed in r²SCAN+rVV10 by our DFT code.", "cubic_cell_side_angstrom": 10.921, "positions_angstrom": {"N": [[8.49, 3.81, 9.39], [8.48, 5.27, 0.84], [6.88, 8.67, 7.51], [10.22, 4.9, 2.96], [4.67, 2.08, 8.8], [3.86, 0.39, 2.32], [10.67, 0.61, 6.93], [1.84, 9.79, 3.19], [4.46, 7.65, 6.78], [9.21, 7.56, 6.74], [9.66, 2.78, 0.74], [3.9, 5.16, 2.4], [10.8, 9.03, 2.05], [8.29, 10.13, 2.24], [8.35, 1.1, 4.63], [9.6, 5.31, 7.42], [4.26, 10.13, 7.33], [5.47, 7.87, 9.34], [0.64, 0.63, 1.11], [9.08, 9.63, 8.46], [8.74, 7.35, 2.56], [0.26, 7.26, 4.18], [4.76, 4.36, 7.15], [3.88, 3.48, 4.78], [6.79, 6.08, 7.19], [5.26, 5.79, 4.87], [2.86, 4.34, 9.32], [5.18, 0.71, 0.32], [8.32, 5.89, 4.78], [6.79, 3.6, 5.04], [0.2, 10.06, 9.64], [6.59, 5.36, 2.62]], "O": [[1.34, 1.27, 9.13], [5.25, 1.66, 6.25], [2.22, 2.21, 6.78], [2.62, 6.01, 4.81], [0.95, 6.57, 6.85], [7.19, 1.96, 10.56], [6.24, 0.3, 8.62], [1.72, 5.55, 0.59], [6.06, 4.69, 0.04], [4.04, 6.65, 0.32], [8.87, 9.92, 5.77], [10.82, 3.05, 7.81], [10.68, 0.17, 4.02], [2.53, 1.11, 4.52], [2.16, 8.5, 5.7], [2.72, 10.5, 10.68], [4.59, 9.06, 0.81], [8.21, 3.17, 2.85], [9.46, 1.26, 9.38], [1.27, 3.62, 4.83], [6.56, 7.4, 0.88], [2.27, 7.36, 2.29], [6.36, 1.03, 2.99], [0.14, 4.73, 9.67], [5.22, 2.98, 1.85], [7.75, 6.42, 9.58], [10.63, 7.42, 9.08], [0.31, 2.53, 2.82], [1.43, 3.04, 0.37], [9.67, 3.22, 5.0], [4.11, 9.83, 4.69], [9.11, 8.55, 0.1]], "Si": [[6.85, 7.21, 8.5], [8.73, 2.36, 10.28], [4.01, 3.64, 8.5], [0.44, 10.57, 2.57], [5.26, 3.26, 5.81], [9.99, 4.19, 8.58], [3.82, 5.12, 4.14], [5.18, 6.05, 6.56], [4.99, 0.79, 7.62], [5.21, 1.38, 1.9], [9.67, 6.42, 3.69], [5.18, 7.76, 0.09], [9.15, 4.06, 1.82], [5.86, 1.33, 9.86], [8.18, 2.78, 4.44], [9.16, 8.82, 1.73], [1.09, 8.25, 2.93], [1.48, 7.03, 5.4], [0.87, 1.81, 7.63], [2.48, 2.58, 5.18], [9.98, 8.79, 9.69], [8.45, 9.02, 7.04], [1.59, 4.4, 10.36], [3.97, 10.54, 0.77], [5.42, 4.56, 1.63], [7.64, 4.98, 10.34], [3.67, 9.0, 6.03], [7.56, 6.44, 1.73], [0.3, 2.28, 1.21], [10.45, 6.78, 7.61], [8.37, 6.07, 6.49], [9.77, 0.29, 5.38], [10.1, 0.02, 8.52], [6.78, 5.21, 4.3], [3.13, 10.73, 3.72], [2.93, 6.18, 1.41], [1.25, 0.17, 10.42], [7.74, 0.28, 3.26], [5.23, 8.8, 7.89], [10.85, 3.63, 3.94]]}}, "density": {"method": "The volume that VASP's r²SCAN+rVV10 gave after the learned potential's quench.", "known_error": "It was 4% from the measured density (root mean square) in 45 oxide glasses and dense films.", "g_per_cm3": 2.66}, "thermal_conductivity": {"method": "Calculated by the harmonic theory of Allen and Feldman, in r²SCAN+rVV10 without spin, by our plane-wave PAW DFT code. That relaxed the cell's atoms again at its volume, to 0.003 eV/Å, and found its force constants by perturbation theory, at 500 eV and Γ. They were interpolated to 4×4×4 wavevectors, with the long-ranged forces of the Born charges. A mode's diffusivity sums its couplings to the others by the heat flux, and we gave that sum's delta function a Gaussian's standard deviation of 1.6 meV, which is four spacings of the lower half of the modes. The modes have Bose–Einstein statistics, and the structure is frozen at every temperature. Anharmonicity, the long free paths of sound waves, any electrons' heat and a film's interfaces are left out.", "known_error": "It usually reads low, and it failed its check on films. For about 55 bulk oxide glasses at room temperature, it gave a median 0.8 of the measured value, and 0.65 to 1.1 for eight in ten. About a quarter of those were measured as diffusivities, which we multiplied by our own heat capacities. For 19 oxide and nitride films the median was 0.8 too, but that range was 0.5 to 1.6, and it predicted the changes between one laboratory's films no better than assuming none. In–Zn and In–Ga–Zn oxides read 0.45 to 0.75, and no oxide of Hf or Zr could be checked. Other temperatures are nearly unchecked, and the cold values can be much lower still, as Si₃N₄'s was at 100 K.", "at_300_k_w_per_m_k": 1.18, "along_x_y_and_z_at_300_k_w_per_m_k": [1.15, 1.21, 1.19], "by_temperature_w_per_m_k": {"100 K": 0.471, "150 K": 0.732, "200 K": 0.926, "250 K": 1.07, "300 K": 1.18, "400 K": 1.33, "500 K": 1.42, "600 K": 1.48}}, "dielectric_response": {"method": "Perturbation theory in r²SCAN+rVV10 by our DFT code, on a shifted 2×2×2 mesh, with the ions' part from the harmonic modes at Γ. One soft mode can dominate that part in a cell.", "known_error": "These weren't themselves checked against measurements. In 356 oxide cells both constants were a median 2% above those of a method in VASP, whose static constant erred by about 25% against measured oxides. That one was 1.6 to 1.8 times too high for five of nine films with much La or Zr, and only 0.4 to 0.6 of the four highest measured constants, those of Nb₂O₅, SrTa₂O₆, LaLuO₃ and a bismuth borate.", "electronic_dielectric_constant": 3.03, "static_dielectric_constant": 5.82, "mean_born_charges_e": {"N": -2.18, "O": -1.89, "Si": 3.26}}, "run_times": ["r²SCAN+rVV10 relaxation, perturbation theory with a field and Allen–Feldman sums in our DFT code (104 atoms): 370 s on 16 vCPUs (AMD EPYC)."]}